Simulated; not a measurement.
{"series": "Core levels after adsorption of ethyl compounds, EtX, on fluorinated wurtzite ZnO(10-10), with 11.9 F per nm²", "what_changes": "the head group X", "about": "These values are gathered from the members' own records, and the series may have further members that aren't given here. A pair of members is compared in the methods that have both. The methods disagree on it if two put it in opposite orders, each by more than any stated margin, and it's otherwise too close to tell if one is within that margin. Signs are counted likewise. A percentage is null where the mean size is within the margin. Agreement between methods doesn't show that they're right.", "quantities": [{"quantity": "shift of the named atom's line from the free molecule's, in eV", "methods_and_checks": ["Plane-wave PAW DFT in VASP 6.6.1, as the difference of total energies with and without a core hole, corrected on a surface for the hole's periodic images. Each functional takes the same structure, which r²SCAN+rVV10 in our DFT code relaxed, mostly from a learned potential's proposal. Each element's binding energies are tied to one measured line, so the functionals' agreement on their size shows little, and it's their changes between members that test them. The runs have a frozen core, and on our test molecules r²SCAN's 2p shifts of Al, Si, P and S were on average 6 to 7% larger than all-electron PySCF's, by up to 0.6 eV, and some metals' were off by as large a share or more. A small shift whose initial- and final-state parts nearly cancel can be off by a larger one. A member with unlike atoms of an element gives the sort that its note names. Unless the quantity names an element, that atom can be of another element from one member to the next, as the one that binds comes first. Outside metals each face has its own zero, its vacuum level, so a change of binding energy between faces includes that of their potentials, and spectra wouldn't show it as it stands. Members can differ in their site and coverage, and their own records have the known errors."], "members": [{"member": "EtOH", "note": "1s of O in EtOH, bonded to H and C, and to Zn of the surface; counted from free EtOH's O bonded to H and C; its sort is unchecked against measurements", "r²SCAN": 0.01, "HSE06": 0.08, "PBEsol": -0.11}, {"member": "EtSH", "note": "2p3/2 of S in EtSH, bonded to H and C, and to Zn of the surface; counted from free EtSH's S bonded to H and C; its sort is unchecked against measurements", "r²SCAN": 1.68, "HSE06": 1.81, "PBEsol": 1.51}], "agreement": {"margin": 0.1, "all methods": {"on_each_member's_sign": {"agree": 1, "disagree": 0, "too_close_to_tell": 1}, "on_each_pair's_order": {"agree": 1, "disagree": 0}}, "HSE06 against r²SCAN": {"on_each_member's_sign": {"agree": 1, "disagree": 0, "too_close_to_tell": 1}, "on_each_pair's_order": {"agree": 1, "disagree": 0}, "mean_difference": 0.1, "mean_absolute_difference_as_percent_of_the_mean_size": 11.8, "mean_absolute_difference_in_changes_between_members_as_percent_of_their_mean_size": 3.6}, "PBEsol against r²SCAN": {"on_each_member's_sign": {"agree": 1, "disagree": 0, "too_close_to_tell": 1}, "on_each_pair's_order": {"agree": 1, "disagree": 0}, "mean_difference": -0.145, "mean_absolute_difference_as_percent_of_the_mean_size": 17.2, "mean_absolute_difference_in_changes_between_members_as_percent_of_their_mean_size": 3.0}}}, {"quantity": "C 1s binding energy from the clean face's vacuum level, in eV", "methods_and_checks": ["Plane-wave PAW DFT in VASP 6.6.1, as the difference of total energies with and without a core hole, corrected on a surface for the hole's periodic images. Each functional takes the same structure, which r²SCAN+rVV10 in our DFT code relaxed, mostly from a learned potential's proposal. Each element's binding energies are tied to one measured line, so the functionals' agreement on their size shows little, and it's their changes between members that test them. The runs have a frozen core, and on our test molecules r²SCAN's 2p shifts of Al, Si, P and S were on average 6 to 7% larger than all-electron PySCF's, by up to 0.6 eV, and some metals' were off by as large a share or more. A small shift whose initial- and final-state parts nearly cancel can be off by a larger one. A member with unlike atoms of an element gives the sort that its note names. Unless the quantity names an element, that atom can be of another element from one member to the next, as the one that binds comes first. Outside metals each face has its own zero, its vacuum level, so a change of binding energy between faces includes that of their potentials, and spectra wouldn't show it as it stands. Members can differ in their site and coverage, and their own records have the known errors."], "members": [{"member": "EtOH", "note": "1s of C in EtOH, bonded to 2 H, O and C; its sort is unchecked against measurements", "r²SCAN": 292.43, "HSE06": 292.57, "PBEsol": 292.31}, {"member": "EtSH", "note": "1s of C in EtSH, bonded to 2 H, C and S; its sort is unchecked against measurements", "r²SCAN": 292.34, "HSE06": 292.49, "PBEsol": 292.22}], "agreement": {"margin": 0.1, "all methods": {"on_each_member's_sign": {"agree": 2, "disagree": 0}, "on_each_pair's_order": {"agree": 0, "disagree": 0, "too_close_to_tell": 1}}, "HSE06 against r²SCAN": {"on_each_member's_sign": {"agree": 2, "disagree": 0}, "on_each_pair's_order": {"agree": 0, "disagree": 0, "too_close_to_tell": 1}, "mean_difference": 0.145, "mean_absolute_difference_as_percent_of_the_mean_size": 0.0, "mean_absolute_difference_in_changes_between_members_as_percent_of_their_mean_size": null}, "PBEsol against r²SCAN": {"on_each_member's_sign": {"agree": 2, "disagree": 0}, "on_each_pair's_order": {"agree": 0, "disagree": 0, "too_close_to_tell": 1}, "mean_difference": -0.12, "mean_absolute_difference_as_percent_of_the_mean_size": 0.0, "mean_absolute_difference_in_changes_between_members_as_percent_of_their_mean_size": null}}}, {"quantity": "shift from the substrate's own line, of a surface atom that the species has changed, in eV", "methods_and_checks": ["Plane-wave PAW DFT in VASP 6.6.1, as the difference of total energies with and without a core hole, corrected on a surface for the hole's periodic images. Each functional takes the same structure, which r²SCAN+rVV10 in our DFT code relaxed, mostly from a learned potential's proposal. Each element's binding energies are tied to one measured line, so the functionals' agreement on their size shows little, and it's their changes between members that test them. The runs have a frozen core, and on our test molecules r²SCAN's 2p shifts of Al, Si, P and S were on average 6 to 7% larger than all-electron PySCF's, by up to 0.6 eV, and some metals' were off by as large a share or more. A small shift whose initial- and final-state parts nearly cancel can be off by a larger one. A member with unlike atoms of an element gives the sort that its note names. Unless the quantity names an element, that atom can be of another element from one member to the next, as the one that binds comes first. Outside metals each face has its own zero, its vacuum level, so a change of binding energy between faces includes that of their potentials, and spectra wouldn't show it as it stands. Members can differ in their site and coverage, and their own records have the known errors."], "members": [{"member": "EtOH", "note": "2p3/2 of surface Zn bonded to O and 2 F, and to O of the species; its sort is unchecked against measurements", "r²SCAN": -0.05, "HSE06": -0.08, "PBEsol": -0.06}, {"member": "EtSH", "note": "2p3/2 of surface Zn bonded to 2 F and O, and to S of the species; its sort is unchecked against measurements", "r²SCAN": 0.84, "HSE06": 0.85, "PBEsol": 0.83}], "agreement": {"margin": 0.1, "all methods": {"on_each_member's_sign": {"agree": 1, "disagree": 0, "too_close_to_tell": 1}, "on_each_pair's_order": {"agree": 1, "disagree": 0}}, "HSE06 against r²SCAN": {"on_each_member's_sign": {"agree": 1, "disagree": 0, "too_close_to_tell": 1}, "on_each_pair's_order": {"agree": 1, "disagree": 0}, "mean_difference": -0.01, "mean_absolute_difference_as_percent_of_the_mean_size": 4.5, "mean_absolute_difference_in_changes_between_members_as_percent_of_their_mean_size": 4.5}, "PBEsol against r²SCAN": {"on_each_member's_sign": {"agree": 1, "disagree": 0, "too_close_to_tell": 1}, "on_each_pair's_order": {"agree": 1, "disagree": 0}, "mean_difference": -0.01, "mean_absolute_difference_as_percent_of_the_mean_size": 2.2, "mean_absolute_difference_in_changes_between_members_as_percent_of_their_mean_size": 0.0}}}]}